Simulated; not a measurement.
{"formula": "BeIn2S4", "space_group": "I-42m", "property": "lattice thermal conductivity", "of": {"temperature_K": 600}, "method": {"name": "the phonons' Boltzmann equation with three-phonon, four-phonon and isotope scattering, and wave-like tunnelling between branches, on forces from r²SCAN", "program": "The DFT code, phono3py 4.13 and FourPhonon 1.3, with our own scripts for the force constants", "known_error": "In our test of r²SCAN near 300 K on 44 crystals that are bonded in three dimensions, it lay typically 13% above single crystals' measured values and 50% above polycrystals', and one in ten was off by a factor of 2."}, "notes": ["The crystal is taken as perfectly ordered, and any mixing of its elements on one kind of site, as in a solid solution, would usually lower the conductivity, and greatly if their masses differ widely.", "The conductivity is a mean over directions, for the perfect lattice as it is at 0 K, whether or not that survives to this temperature.", "The force constants were fitted to the forces in 148 randomly displaced supercells, with Born charges found by perturbation theory with r²SCAN.", "The strongest bonds set the cubic forces' share, which says little of a loosely held atom.", "The carriers' medians are weighted by the heat that each mode carries, and that of the free path needn't be the product of the other two. These medians follow whichever modes still carry the heat, so more scattering can raise them.", "Branches are counted from the lowest at each wavevector.", "The phonons' mesh has 1,694 wavevectors, and a listed mode's share of the heat is that of all its equivalent wavevectors together. The modes nearest Γ also stand for the longer waves that the mesh misses, so their shares, and those of the lowest frequencies, depend on the mesh.", "Tunnelling between branches is in the conductivity, and is left out of the shares of the heat and of the medians.", "Wavevectors q are in the reciprocal axes of the conventional cell.", "The remaining notes are on the crystal's structure and ground state.", "The gap in r²SCAN is typically 20 to 30% too narrow, by our tests."], "structure": {"cell": {"a": 5.63, "c": 10.083}, "sites": [["Be", "2a", 0, 0, 0], ["In", "4d", 0, 0.5, 0.25], ["S", "8i", 0.2306, 0.2306, 0.1046]], "relaxed_in": "r²SCAN", "starting_structure": "a calculated one, made by putting other elements into a structure from the Materials Project or the Crystallography Open Database and relaxing it with the learned potential PET-OMat"}, "values": {"conductivity_W_per_m_K": 5.0, "conductivity_by_axis_W_per_m_K": {"a": 5.0, "b": 5.0, "c": 5.0}, "isotopically_pure_conductivity_W_per_m_K": 5.0, "conductivity_in_100_nm_grains_W_per_m_K": 2.5, "frequency_below_which_heat_is_carried_in_100_nm_grains_cm-1": {"50%": 49, "90%": 88}, "percent_of_heat_by_the_lowest_three_branches_in_100_nm_grains": 83, "lattice_thermal_diffusivity_mm2_per_s": 2.9, "isochoric_heat_capacity_MJ_per_m3_K": 1.74, "heat_carriers": {"median_free_path_nm": 98, "median_speed_km_per_s": 2.6, "median_lifetime_ps": 33, "percent_of_heat_capacity_that_carries_half_the_heat": 0.46}, "frequency_below_which_heat_is_carried_cm-1": {"50%": 34, "90%": 74}, "percent_of_heat_by_frequency_cm-1": {"0 to 20": 20, "20 to 30": 18, "30 to 40": 19, "40 to 50": 15, "50 to 60": 11, "60 to 70": 5, "70 to 80": 4, "80 to 90": 3, "over 90": 5}, "percent_of_heat_by_branch": {"1": 33, "2": 30, "3": 28, "4": 5, "5": 1, "6": 1, "7 to 21": 2}, "modes_that_carry_the_most_heat": [{"branch": 3, "at": "q = (1/11, 0, 0)", "equivalent_wavevectors": 4, "frequency_cm-1": 23, "speed_km_per_s": 4.2, "lifetime_ps": 120, "percent_of_heat": 5.2}, {"branch": 3, "at": "q = (1/11, 0, 1/7)", "equivalent_wavevectors": 8, "frequency_cm-1": 34, "speed_km_per_s": 4.5, "lifetime_ps": 55, "percent_of_heat": 4.5}, {"branch": 2, "at": "q = (1/11, 0, 0)", "equivalent_wavevectors": 4, "frequency_cm-1": 16, "speed_km_per_s": 2.9, "lifetime_ps": 180, "percent_of_heat": 3.7}, {"branch": 1, "at": "q = (1/11, 0, 0)", "equivalent_wavevectors": 4, "frequency_cm-1": 14, "speed_km_per_s": 2.6, "lifetime_ps": 200, "percent_of_heat": 3.2}, {"branch": 3, "at": "q = (1/11, 1/11, 0)", "equivalent_wavevectors": 4, "frequency_cm-1": 34, "speed_km_per_s": 4.4, "lifetime_ps": 75, "percent_of_heat": 2.9}, {"branch": 3, "at": "q = (0, 0, 1/7)", "equivalent_wavevectors": 2, "frequency_cm-1": 19, "speed_km_per_s": 4.0, "lifetime_ps": 180, "percent_of_heat": 2.9}, {"branch": 1, "at": "q = (1/11, 1/11, 1/7)", "equivalent_wavevectors": 8, "frequency_cm-1": 19, "speed_km_per_s": 2.6, "lifetime_ps": 110, "percent_of_heat": 2.8}, {"branch": 1, "at": "q = (1/11, 0, 1/7)", "equivalent_wavevectors": 8, "frequency_cm-1": 13, "speed_km_per_s": 2.0, "lifetime_ps": 170, "percent_of_heat": 2.6}], "heat_capacity_weighted_anharmonic_linewidth_percent_of_frequency": 3.3, "cubic_forces_at_classical_thermal_displacements_percent_of_harmonic": 25, "four_phonon_percent_of_heat_carrying_phonons_scattering": 15, "tunnelling_percent_of_conductivity": 2}, "ground_state": {"method": "r²SCAN", "program": "dft", "energy_above_hull_meV_per_atom": 19, "magnetic_order": "none"}, "notes_on_the_results": {"notes": ["The conductivity would be 18% higher without four-phonon scattering, and 1% lower in the relaxation-time approximation.", "Our own correction for the longest sound waves, which phono3py's mesh samples poorly, gives 14% of the conductivity.", "The grains' walls are taken to scatter every phonon. The conductivity in grains includes 0.11 W/(m K) of tunnelling, which was calculated again with the walls' scattering added to the modes' widths.", "By the fitted force constants, the lowest optical mode at Γ is 82 cm⁻¹, moving the atoms mostly along c, with 90% of its kinetic energy on In; and the lowest mode of the waves that double the cell, at q = (1/2, 0, 1/2), is 51 cm⁻¹, moving the atoms mostly along c, with 70% of its kinetic energy on In and 28% on S. A mode can be low because its atoms are heavy, so these shares needn't show which atom is held most loosely.", "A separate calculation of its harmonic spectrum, by frozen waves, found no imaginary mode at its own wavevectors."]}, "run_times": {"this_property": ["Drawing of randomly displaced supercells: 1 s on 4 vCPUs (Intel Xeon).", "r²SCAN single point, 128 runs: from 6 s (21 atoms, 12 k-points) to 56 s (35 atoms, 9 k-points) on 4 vCPUs, summing to 40 min.", "r²SCAN single point, 24 runs: from 5 s to 22 s (both of those: 35 atoms, 12 k-points) on 16 vCPUs, summing to 4.3 min.", "r²SCAN DFPT permittivity and Born charges with their ground state (7 atoms, 5×5×5 k-mesh, further k-points of its own for the field's response): 40 s on 4 vCPUs (Intel Xeon).", "phono3py and FourPhonon, phonon Boltzmann transport with three-phonon scattering and randomly sampled four-phonon processes, after a fit of force constants to given forces (7 atoms, 1,694 three-phonon q-points): 4.0 min on 16 vCPUs (AMD EPYC).", "Together these used 4.9 vCPU-hours."]}}